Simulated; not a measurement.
{"reaction": "[Hf(OH)₄(H₂O)₂] + C₂H₅NO₂ ⇌ [Hf(C₂H₅NO₂)(OH)₄(H₂O)] + H₂O", "what": "Exchange of hydroxide, oxide or water for C₂H₅NO₂, to give Hf(IV) with 1 × glycinate, at a net charge of 0", "ligand": {"name": "glycinate", "as_a_neutral_molecule": "C₂H₅NO₂", "SMILES_without_its_movable_protons,_and_with_its_donors_numbered": "[NH2:1]CC([O-:2])=[O:3]"}, "about": "An equilibrium in water at 25 °C and infinite dilution, of the sort that decides what wet etches, cleans and polishes dissolve and keep in solution. A complex here has one central atom, and is given in its lowest form found, with whatever number of bound waters that has. Ions and ligands are crossed to fill series, so many of these species would really precipitate, polymerise or react further, or form too slowly to be seen, and none of that is considered.", "series": ["Exchange of hydroxide, oxide or water for C₂H₅NO₂, to give M(IV) with 1 × glycinate, at a net charge of 0", "Exchange of hydroxide, oxide or water for L, with a charge of 0, to give Hf(IV) with 1 × L, at a net charge of 0", "Exchange of hydroxide, oxide or water for C₂H₅NO₂, to give Hf(IV) with n × glycinate, at a net charge of 0", "Exchange of hydroxide, oxide or water for C₂H₅NO₂, to give Hf(IV) with 1 × glycinate, at a net charge of q"], "method": {"solvent": "There are two models of the water, both inside a continuum. The fuller one gives each solute 12 explicit outer waters, beyond any that are bound to its centre. The other has no outer waters. The continuum has no hydrogen bonds, and hydrates small or highly charged ions too weakly, so without outer waters a reaction that neutralises charge is often too favourable by many powers of ten.", "structures": "The learned potential OrbMol-v2, with a cheap continuum and corrections from DFT, searched the number of bound waters, the donors, the protons' places, the shape and the conformation. The lowest forms were then relaxed in B3LYP-D4 by PySCF, in C-PCM water with SMD's radii, with def2-SVP on H to F, def2-TZVP on heavier atoms (less the main groups' f functions), and diffuse functions on N, chalcogens and halogens. They were ranked by their free energy in ωB97M-V, the main method, less 8 kJ/mol for each bound water, which is our estimate of its gain from outer waters. The lowest was given outer waters, as were any close second and any likely form with one or two more bound waters, which may last only among outer ones. The lowest of those was then taken, by that method and the potential's vibrations, or by DFT's own where those were in doubt. It's used in every method. The model with no outer waters uses the form from which that cluster was begun, which needn't be its own lowest. Except under its clusters, a species is described below as it is with no outer waters.", "outer_waters": "The learned potential searched about 250 arrangements of the outer waters on that form, and B3LYP-D4 relaxed the whole of the likeliest cluster in which the solute keeps its protons and ligands. Its vibrations are from one-sided differences of DFT's forces, less the potential's estimate of their anharmonic error. A solute X has the chemical potential of X(H₂O)₁₂, less that of (H₂O)₁₂ at a twelfth of the liquid's concentration. One minimum so stands for the liquid's many arrangements. Bound waters may come off as it relaxes, which leaves more than 12 outer ones, and those further ones are subtracted at water's own chemical potential. The solute's conformation isn't searched again among the waters, so it may keep an inner hydrogen bond that they would really open. A free ligand, or an ion with only water's ligands, usually has the mean of two or three independent searches. Any CCSD(T) value with outer waters is ωB97M-V's, plus what CCSD(T) changes in the reaction without them, in which each proton is for this counted as H₃O⁺ less H₂O. There is none if a species has another form among the waters.", "free_energies": "All methods share the terms for nuclear motion: a rigid rotor with B3LYP-D4's unscaled harmonic vibrations, from differences of its forces, with Grimme's free-rotor entropy for modes under about 100 cm⁻¹. Small imaginary wavenumbers, which waters' nearly free turns often give, count as real. The terms include the spin's multiplicity and the symmetry number, which for a complex and its clusters is that of its donors on the nearest ideal polyhedron, halved if it's chiral and its ligand isn't. A linear complex has the whole molecule's, if that is larger. Other forms, conformers and orbital degeneracy aren't counted. Solutes are at 1 mol/L, and water is the pure liquid.", "stand_ins": "So it searched again, with a closed-shell element standing in for the centre, for the outer waters of [Hf(OH)₄(H₂O)₂], and for the outer waters of [Hf(C₂H₅NO₂)(OH)₄(H₂O)]. DFT relaxed both results with the real element, and the second was taken if it was clearly lower or a new form.", "energies": "Final energies are single points by PySCF, in the def2-TZVPD basis with density fitting, in SMD's continuum of water at 25 °C, with SMD18's radii for Br and I and at least 2 Å for each metal. Elements past Kr have def2's scalar-relativistic core potentials, and there is no other relativity, no spin–orbit coupling and no counterpoise correction. The second continuum is C-PCM, with 1.2 times the van der Waals radii (1.32 Å for H, and at least 2.4 Å for metals) and no surface tensions. The values in a vacuum are on the same structures. There most ions with two or more negative charges don't bind their last electrons, which only the basis holds in. CCSD(T) is a composite estimate of its basis limit in a vacuum, with ωB97M-V's solvation energy added: Hartree–Fock in quadruple zeta, MP2's correlation extrapolated from triple and quadruple zeta (both by PySCF), and Psi4's DLPNO-CCSD(T) less its local MP2 in triple zeta, with its normal cut-offs, but for a tight one on pairs and looser ones on triples. The bases are jun-cc-pV(n+d)Z for H, B to F and Al to Cl, cc-pwCVnZ for the d block, and aug-cc-pwCVnZ less its highest diffuse shell for the heavier p block, with core potentials from Cu on. The d block's outer cores and the heavier p block's d shells are correlated, and other cores are frozen. On 14 small reactions of ours, the local approximation was 0.014 eV (0.6% of their mean size) from canonical CCSD(T) on average, and at most 0.04 eV (3%), and bound every complex a little too weakly.", "water": "With outer waters, a water molecule's chemical potential is the step from (H₂O)₁₂ to (H₂O)₁₃, by the means of about 16 searches of each. Without them, it's that of one molecule in the continuum, at 55.34 mol/L.", "properties": "Charges, spins and Wiberg's bond orders are of ωB97M-V's orbitals in SMD, in intrinsic atomic orbitals that are built on the free atoms' Hartree–Fock orbitals. The frontier levels are that calculation's too, where the lowest empty one is often a diffuse state, and the dipole is about the centre of mass.", "tests": "Of 464 species that were searched again with twice the starts, 13 came out over 14 kJ/mol lower with outer waters, which is 2.5 powers of ten in a constant, and 13 as much higher. The largest fall was 25 kJ/mol. Of 925 searches of outer waters on ions that had several, 1 ended over 25 kJ/mol above their middle one, or the lower of two. Such a stray is left out, but wouldn't be noticed in a complex with a ligand, which nearly always has only one. In 189 reactions with no outer waters, ωB97M-V/def2-QZVPPD was 2.9 kJ/mol from the main method on average (4.2% of their free energies' mean size). In 189 reactions with no outer waters, ωB97M-V by Psi4 was 0.9 kJ/mol from the main method on average (1.3% of their free energies' mean size).", "runs": "The runs below include those on rival forms, whose warnings needn't apply to the forms that are used."}, "results": [{"model": "with 12 outer waters", "equation": "[Hf(OH)₄(H₂O)₂] + C₂H₅NO₂ ⇌ [Hf(C₂H₅NO₂)(OH)₄(H₂O)] + H₂O", "known_error": "We found too few measured constants of this sort to check it. As a rough guide, this is the check of our binding constants. Against 553 binding constants that were measured, or follow from measured constants, ωB97M-V's values with 12 outer waters were 2.5 powers of ten off on average (50% of their mean size), with a mean error of +1.8.", "scatter": "Independent searches of one solute's outer waters scatter by about 6 kJ/mol, which here is a standard deviation of about 1.3 in the value.", "log₁₀ K of exchange": {"ωB97M-V": 1.8, "PBE0-D3(BJ)": 1.5, "r²SCAN-D4": 1.2, "CCSD(T)": 1.5}, "agreement": "The 4 methods agree in sign, and span 0.6, or 33% of ωB97M-V's value. They share the structures and the model of the water, whose errors aren't in that spread."}, {"model": "with no outer waters", "equation": "[Hf(OH)₄(H₂O)₂] + C₂H₅NO₂ ⇌ [Hf(C₂H₅NO₂)(OH)₄(H₂O)] + H₂O", "known_error": "We found too few measured constants of this sort to check it. As a rough guide, this is the check of our binding constants. Against 553 binding constants that were measured, or follow from measured constants, ωB97M-V's values with no outer waters were 9.3 powers of ten off on average (185% of their mean size), with a mean error of +9.3.", "log₁₀ K of exchange": {"ωB97M-V": 3.9, "PBE0-D3(BJ)": 4.2, "r²SCAN-D4": 3.8, "LC-ωPBE-D3(BJ)": 4.3, "CCSD(T)": 3.5}, "agreement": "The 5 methods agree in sign, and span 0.8, or 21% of ωB97M-V's value. They share the structures and the model of the water, whose errors aren't in that spread.", "in_another_continuum": {"ωB97M-V in C-PCM": 6.7}}], "free_energy's_parts_kJ_per_mol": {"ωB97M-V energy in a vacuum": -165.9, "ωB97M-V SMD solvation": 125.8, "B3LYP-D4 nuclear motion, with spin and symmetry": 18.1, "total with no outer waters": -22.0, "ωB97M-V change to the model with outer waters": 11.6, "total with 12 outer waters": -10.4}, "species": [{"species": "[Hf(OH)₄(H₂O)₂]", "spin": "singlet", "coordination_number": 6, "shape": "distorted octahedral", "opposite_each_other": ["H₂O and OH", "H₂O and OH", "OH and OH"], "bonds_to_the_centre": [{"donor": "OH", "B3LYP-D4_lengths_Å": [2.021, 2.024, 2.038, 2.04], "ωB97M-V_bond_orders": [0.82, 0.81, 0.76, 0.76]}, {"donor": "H₂O", "B3LYP-D4_lengths_Å": [2.356, 2.368], "ωB97M-V_bond_orders": [0.29, 0.28]}], "ωB97M-V_charges_e": {"Hf": 1.69, "H₂O, on average": 0.17, "OH, on average": -0.51}, "most_positive_proton": {"on": "O", "ωB97M-V_charge_e": 0.435, "B3LYP-D4_bond_length_Å": 0.971}, "ωB97M-V_levels_eV": {"highest filled": -10.552, "lowest empty": 0.599}, "ωB97M-V_dipole_D": 15.72, "ωB97M-V_SMD_solvation_energy_kJ_per_mol": -217.2, "CCSD_T1_diagnostic": 0.015, "B3LYP-D4_zero_point_energy_kJ_per_mol": 253.5, "symmetry_number": 2, "searched": {"relaxations by the learned potential": 264, "constitutions ranked by DFT": 9, "forms that DFT began to relax": 6}, "other_forms": [{"form": "[Hf(OH)₄(H₂O)]", "spin": "singlet", "shape": "trigonal bipyramidal", "donors": {"OH": 4, "H₂O": 1}, "free_energy_above_it_with_no_outer_waters_kJ_per_mol": {"ωB97M-V": 10.7, "PBE0-D3(BJ)": 4.7, "r²SCAN-D4": 11.2, "LC-ωPBE-D3(BJ)": 7.1}}], "its_clusters_with_outer_waters": [{"hydrogen_bonds_given_to_the_outer_waters": 7, "hydrogen_bonds_taken_from_them": 5, "ωB97M-V_charge_on_them_e": 0.03, "B3LYP-D4_bonds_to_the_centre_Å": {"OH": [1.998, 2.036, 2.067, 2.097], "H₂O": [2.283, 2.369]}, "ωB97M-V_chemical_potential_less_that_with_no_outer_waters_kJ_per_mol": -18.2}, {"hydrogen_bonds_given_to_the_outer_waters": 8, "hydrogen_bonds_taken_from_them": 5, "ωB97M-V_charge_on_them_e": 0.0, "B3LYP-D4_bonds_to_the_centre_Å": {"OH": [2.013, 2.021, 2.071, 2.114], "H₂O": [2.293, 2.334]}, "ωB97M-V_chemical_potential_less_that_with_no_outer_waters_kJ_per_mol": -17.4}, {"hydrogen_bonds_given_to_the_outer_waters": 6, "hydrogen_bonds_taken_from_them": 4, "ωB97M-V_charge_on_them_e": 0.13, "B3LYP-D4_bonds_to_the_centre_Å": {"OH": [2.0, 2.057, 2.061, 2.087], "H₂O": [2.28, 2.326]}, "ωB97M-V_chemical_potential_less_that_with_no_outer_waters_kJ_per_mol": -18.5}]}, {"species": "C₂H₅NO₂", "spin": "singlet", "the_ligands'_movable_protons_are_on": {"amine N": 1}, "most_positive_proton": {"on": "N", "ωB97M-V_charge_e": 0.39, "B3LYP-D4_bond_length_Å": 1.029}, "ωB97M-V_most_negative_donor's_charge_e": -0.76, "ωB97M-V_levels_eV": {"highest filled": -9.966, "lowest empty": 1.012}, "ωB97M-V_dipole_D": 15.44, "ωB97M-V_SMD_solvation_energy_kJ_per_mol": -195.6, "CCSD_T1_diagnostic": 0.016, "B3LYP-D4_zero_point_energy_kJ_per_mol": 213.5, "symmetry_number": 1, "searched": {"relaxations by the learned potential": 264, "constitutions ranked by DFT": 4, "forms that DFT began to relax": 11}, "its_clusters_with_outer_waters": [{"hydrogen_bonds_given_to_the_outer_waters": 3, "hydrogen_bonds_taken_from_them": 3, "ωB97M-V_charge_on_them_e": -0.06, "ωB97M-V_chemical_potential_less_that_with_no_outer_waters_kJ_per_mol": -8.4}, {"hydrogen_bonds_given_to_the_outer_waters": 2, "hydrogen_bonds_taken_from_them": 3, "ωB97M-V_charge_on_them_e": -0.11, "ωB97M-V_chemical_potential_less_that_with_no_outer_waters_kJ_per_mol": -5.4}, {"hydrogen_bonds_given_to_the_outer_waters": 3, "hydrogen_bonds_taken_from_them": 5, "ωB97M-V_charge_on_them_e": -0.12, "ωB97M-V_chemical_potential_less_that_with_no_outer_waters_kJ_per_mol": -6.4}]}, {"species": "[Hf(C₂H₅NO₂)(OH)₄(H₂O)]", "spin": "singlet", "coordination_number": 6, "shape": "distorted octahedral", "opposite_each_other": ["H₂O and OH", "OH and OH", "OH and carboxyl O of C₂H₅NO₂"], "bonds_to_the_centre": [{"donor": "carboxyl O of C₂H₅NO₂", "B3LYP-D4_lengths_Å": [2.19], "ωB97M-V_bond_orders": [0.44]}, {"donor": "OH", "B3LYP-D4_lengths_Å": [2.016, 2.029, 2.047, 2.112], "ωB97M-V_bond_orders": [0.83, 0.79, 0.75, 0.59]}, {"donor": "H₂O", "B3LYP-D4_lengths_Å": [2.377], "ωB97M-V_bond_orders": [0.27]}], "ωB97M-V_charges_e": {"Hf": 1.68, "C₂H₅NO₂": 0.16, "OH, on average": -0.5, "H₂O": 0.17}, "the_ligands'_movable_protons_are_on": {"amine N": 1}, "most_positive_proton": {"on": "O", "ωB97M-V_charge_e": 0.435, "B3LYP-D4_bond_length_Å": 0.971}, "ωB97M-V_levels_eV": {"highest filled": -10.419, "lowest empty": 0.645}, "ωB97M-V_dipole_D": 20.06, "ωB97M-V_SMD_solvation_energy_kJ_per_mol": -256.2, "CCSD_T1_diagnostic": 0.0153, "B3LYP-D4_zero_point_energy_kJ_per_mol": 405.0, "symmetry_number": 1, "searched": {"relaxations by the learned potential": 704, "constitutions ranked by DFT": 112, "forms that DFT began to relax": 21}, "other_forms": [{"form": "[Hf(C₂H₄NO₂)(OH)₃(H₂O)]", "spin": "singlet", "shape": "octahedral", "donors": {"amine N of C₂H₄NO₂": 1, "carboxyl O of C₂H₄NO₂": 1, "OH": 3, "H₂O": 1}, "free_energy_above_it_with_no_outer_waters_kJ_per_mol": {"ωB97M-V": -19.9, "PBE0-D3(BJ)": -19.0, "r²SCAN-D4": -11.6, "LC-ωPBE-D3(BJ)": -21.9}}, {"form": "[Hf(C₂H₄NO₂)(OH)₃(H₂O)₂]", "spin": "singlet", "shape": "pentagonal bipyramidal", "donors": {"amine N of C₂H₄NO₂": 1, "carboxyl O of C₂H₄NO₂": 1, "H₂O": 2, "OH": 3}, "free_energy_above_it_with_no_outer_waters_kJ_per_mol": {"ωB97M-V": 1.4, "PBE0-D3(BJ)": 10.1, "r²SCAN-D4": 9.7, "LC-ωPBE-D3(BJ)": 6.2}}], "B3LYP-D4_harmonic_wavenumbers_cm⁻¹": "30 38 80 88 105 116 128 133 141 151 159 170 184 186 194 220 224 240 254 294 321 331 398 407 417 422 454 505 518 524 532 573 584 586 664 912 924 1052 1119 1146 1323 1360 1400 1447 1538 1563 1603 1628 1645 2517 3097 3160 3459 3521 3749 3824 3829 3839 3842 3847", "B3LYP-D4_atoms_Å": "Hf 0.000 0.000 0.000; N -3.583 -0.897 -0.774; C -3.229 -1.558 -2.051; C -1.855 -1.146 -2.580; O -1.125 -0.406 -1.834; O -1.531 -1.557 -3.701; H -4.475 -1.256 -0.415; H -3.685 0.118 -0.890; H -3.993 -1.332 -2.807; H -3.222 -2.644 -1.884; O 0.737 0.544 1.810; O -1.488 -1.265 0.802; O 0.807 1.583 -1.016; O 1.374 -1.435 -0.346; O -1.735 1.584 0.364; H -2.813 -1.065 -0.035; H 0.348 1.225 2.375; H -1.610 -1.283 1.762; H 0.505 1.898 -1.878; H 2.190 -1.298 -0.847; H -1.461 2.514 0.406; H -2.308 1.438 1.134", "forms_compared_with_outer_waters": {"about": "Each is from its own search, and as DFT left it. Their free energies are by ωB97M-V and the learned potential's vibrations, and are unsure by about 10 kJ/mol. ", "forms": [{"form": "[Hf(C₂H₅NO₂)(OH)₄(H₂O)]", "spin": "singlet", "shape": "octahedral", "donors": {"carboxyl O of C₂H₅NO₂": 1, "OH": 4, "H₂O": 1}, "the_ligands'_movable_protons_are_on": {"amine N": 1}, "free_energy_kJ_per_mol": 0}, {"form": "[Hf(C₂H₄NO₂)(OH)₃(H₂O)]", "spin": "singlet", "shape": "octahedral", "donors": {"amine N of C₂H₄NO₂": 1, "carboxyl O of C₂H₄NO₂": 1, "OH": 3, "H₂O": 1}, "free_energy_kJ_per_mol": 6}]}, "its_clusters_with_outer_waters": [{"hydrogen_bonds_given_to_the_outer_waters": 6, "hydrogen_bonds_taken_from_them": 6, "ωB97M-V_charge_on_them_e": -0.13, "B3LYP-D4_bonds_to_the_centre_Å": {"carboxyl O of C₂H₅NO₂": [2.189], "OH": [2.01, 2.028, 2.107, 2.116], "H₂O": [2.316]}, "ωB97M-V_chemical_potential_less_that_with_no_outer_waters_kJ_per_mol": -22.2}], "the_first_cluster's_B3LYP-D4_atoms_Å": "Hf 0.000 0.000 0.000; N -3.156 -1.737 -1.129; C -2.468 -2.373 -2.274; C -1.143 -1.694 -2.602; O -0.817 -0.665 -1.919; O -0.459 -2.181 -3.515; H -4.000 -2.260 -0.874; H -3.434 -0.762 -1.345; H -3.117 -2.346 -3.160; H -2.269 -3.424 -2.024; O 0.617 0.666 1.794; O -1.148 -1.635 0.671; O 0.406 1.721 -1.162; O 1.730 -1.001 -0.342; O -1.950 1.163 0.457; H -2.493 -1.709 -0.295; H 0.152 1.271 2.412; H -1.365 -1.704 1.621; H 0.668 2.515 -0.672; H 1.976 -1.248 -1.260; H -2.639 1.129 -0.246; H -2.385 0.908 1.310; O -1.545 -1.793 3.490; H -0.553 -1.764 3.583; H -1.845 -2.595 3.942; O -2.853 0.521 2.932; H -2.476 -0.353 3.204; H -3.776 0.528 3.226; O -4.637 -0.141 -4.126; H -4.292 0.231 -3.287; H -4.882 -1.051 -3.903; O -3.652 1.085 -1.739; H -2.951 1.631 -2.195; H -4.392 1.686 -1.562; O -1.589 2.384 -2.827; H -1.657 3.350 -2.858; H -0.843 2.185 -2.186; O -0.311 -4.134 0.167; H -0.912 -4.719 0.650; H -0.664 -3.213 0.325; O 2.055 -3.124 1.335; H 2.024 -2.347 0.716; H 1.287 -3.658 1.036; O 1.137 -1.497 3.415; H 1.021 -0.682 2.864; H 1.475 -2.158 2.765; O 2.236 -1.495 -3.094; H 1.311 -1.746 -3.313; H 2.251 -0.519 -3.225; O -0.196 1.308 -5.041; H 0.659 1.275 -4.561; H -0.799 1.685 -4.365; O 2.006 1.263 -3.275; H 1.471 1.479 -2.460; H 2.753 1.880 -3.280; O -0.805 2.233 3.633; H -1.635 1.732 3.463; H -0.985 3.132 3.320"}], "run_times": ["a search by a learned potential (OrbMol-v2, with a cheap continuum), with single points by B3LYP-D4 in C-PCM water in PySCF, 6 runs (3 to 28 atoms): 18 to 673 s each on 8 vCPUs (AMD EPYC, Intel Xeon).", "relaxation of the likeliest forms by B3LYP-D4 in C-PCM water, in PySCF, 5 runs (18 to 25 atoms): 206 to 1,040 s each on 8 vCPUs (AMD EPYC, Intel Xeon).", "a search by a learned potential (OrbMol-v2, with a cheap continuum), with single points and forces by B3LYP-D4 in C-PCM water in PySCF, 3 runs (21 to 28 atoms): 214 to 969 s each on 8 vCPUs (AMD EPYC, Intel Xeon).", "relaxation of the likeliest forms by B3LYP-D4 in C-PCM water, in PySCF, 3 runs (3 to 10 atoms): 17 to 198 s each on 4 vCPUs (AMD EPYC).", "vibrations by B3LYP-D4 in C-PCM water, in PySCF, 3 runs (3 to 12 atoms): 5 to 464 s each on 4 vCPUs (AMD EPYC).", "def2-TZVPD single points in PySCF, in four functionals in SMD water, and in ωB97M-V also in C-PCM and a vacuum, 14 runs (3 to 25 atoms): 11 to 1,314 s each on 4 vCPUs (AMD EPYC, Intel Xeon).", "vibrations by B3LYP-D4 in C-PCM water, in PySCF, 4 runs (15 to 22 atoms): 211 to 572 s each on 16 vCPUs (AMD EPYC, Intel Xeon).", "a search for forms with more bound waters by a learned potential (OrbMol-v2, with a cheap continuum), with single points by B3LYP-D4 in C-PCM water in PySCF, 2 runs (21 to 28 atoms): 96 to 127 s each on 8 vCPUs (AMD EPYC, Intel Xeon).", "a search of outer waters by a learned potential (OrbMol-v2, with a cheap continuum), 8 runs (46 to 58 atoms): 575 to 1,315 s each on 32 vCPUs (AMD EPYC, Intel Xeon).", "relaxation with outer waters by B3LYP-D4 in C-PCM water, in PySCF, 13 runs (46 to 58 atoms): 357 to 1,594 s each on 16 vCPUs (AMD EPYC, Intel Xeon).", "a search of outer waters by a learned potential (OrbMol-v2, with a cheap continuum), with a closed-shell stand-in for the centre, 5 runs (51 to 58 atoms): 645 to 1,805 s each on 32 vCPUs (AMD EPYC, Intel Xeon).", "vibrations with outer waters by B3LYP-D4 in C-PCM water, in PySCF, 12 runs (46 to 58 atoms): 1,447 to 2,496 s each on 32 vCPUs (AMD EPYC, Intel Xeon).", "def2-TZVPD single points in PySCF, in three functionals in SMD water, 6 runs (46 to 51 atoms): 569 to 1,152 s each on 16 vCPUs (AMD EPYC, Intel Xeon).", "def2-TZVPD single points in PySCF, in three functionals in SMD water, 2 runs (55 to 58 atoms): 732 to 1,041 s each on 32 vCPUs (AMD EPYC, Intel Xeon)."]}